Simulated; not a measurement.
{"formula": "Cs2CuAmBr6", "space_group": "Fm-3m", "property": "magnetic ground state among collinear orders", "method": {"name": "r²SCAN+rVV10", "program": "dft", "known_error": "On compounds of Ce, Yb and the actinides in our tests, it told rightly whether a magnet has a net moment or is an antiferromagnet in 29 of 41, and gave moments to 30 of 43 that have no magnetic order."}, "notes": ["The moments are spins alone, and a site's is that within a sphere whose radius is about 0.4 of its atom's shortest bond.", "The values with spin–orbit coupling rest on a further run, with no atom moved and the spins started along c. All the others leave it out.", "The polarisation is averaged over about 0.1 eV.", "Nearly all the compounds of Am from which the hull is built are copies of like elements' compounds, so a missing competing phase is likelier than usual.", "r²SCAN binds monovalent Cu in halides too weakly against divalent Cu and the metal, by 0.3 to 0.5 eV for each Cu atom in our tests against measurement. So it makes the real CuCl, CuBr and CuI unstable, and halides with less Cu too stable.", "A partly filled 5f shell has several states in r²SCAN, and a calculation can end in one that is up to 0.1 eV per atom above the lowest, with another gap and another ranking of the magnetic orders. In our tests against measurement, r²SCAN bound trivalent americium too weakly, by about 0.8 eV for each Am atom, and tetravalent by 0.4. So it can make americium divalent where it really isn't.", "The moments on americium are the spins alone, without the orbital moment. In trivalent americium, the usual kind, the orbital moment cancels the spin, so americium may really have no moment.", "The fillings of the 5f orbitals in these states weren't compared, so some of the difference between them may not be a coupling of the spins.", "Without a U, r²SCAN+rVV10 can turn an insulating oxide or halide with moments into a metal.", "r²SCAN+rVV10 can give a metal moments that are too large, or that the real one lacks, and can choose the wrong order."], "caution": "Some of these results are doubtful; see the notes after them.", "values": {"magnetic_order": "ferromagnetic", "kind_of_order_is_decided_in_this_method": true, "net_moment_μB_per_formula_unit": 6.0, "magnetisation_T": 0.21, "site_moments_μB": {"Cu": -0.2, "Am": 6.06, "Br": -0.03}, "spin_polarisation_at_fermi_level_percent": 100, "whole_band_gap_of_the_insulating_spin_eV": 3.46, "with_spin_orbit": {"sizes_of_spin_moments_μB": {"Cu": 0.16, "Am": 5.83}, "net_spin_moment_μB_per_formula_unit": 5.85}, "without_it_on_the_same_k_points": {"sizes_of_spin_moments_μB": {"Cu": 0.19, "Am": 6.05}, "net_spin_moment_μB_per_formula_unit": 6.0}, "list_of_orders": [{"order": "parallel spins", "energy_meV_per_magnetic_atom": 0}, {"order": "spins opposed in 1/3 of the Am–Am pairs at 7.74 Å", "energy_meV_per_magnetic_atom": 25}, {"order": "spins opposed in all of the Am–Am pairs at 7.74 Å", "energy_meV_per_magnetic_atom": 33}]}, "structure": {"cell": {"a": 10.976}, "sites": [["Cs", "8c", 0.25, 0.25, 0.25], ["Cu", "4a", 0, 0, 0], ["Am", "4b", 0.5, 0.5, 0.5], ["Br", "24e", 0.2392, 0, 0]], "relaxed_in": "r²SCAN+rVV10", "starting_structure": "a guess, made by putting other elements into another crystal's structure, with its cell estimated from like compounds, by learned potentials and a fit to DFT's volumes"}, "ground_state": {"method": "r²SCAN+rVV10", "program": "dft", "energy_above_hull_meV_per_atom": 16}, "notes_on_the_results": {"notes": ["By their coarse meshes of k-points, the list's energies can be several meV off.", "The pairs that Br bridges at over 140° are Am–Br–Cu at 5.49 Å (180°), all opposed.", "This is the lowest state found from 11 collinear starts. The list's distances and energies, per Am, are from rougher runs with fewer k-points, on one structure close to the final one. With the two compared states relaxed and with the full k-points, the best other state lies 21 meV per Am higher.", "Parallel spins gain 10.8 meV per Am on leaving the crystal's symmetry, under which the electrons share a degenerate level's orbitals equally. That comes from filling some of those orbitals rather than others, together with the distortion, and mostly from the filling if the atoms hardly move.", "Spin–orbit coupling, which the search of orders leaves out, splits an f shell's levels by itself, so the real crystal may gain nothing by distorting.", "A distortion to a lower symmetry strains the crystal by up to 0.7% and shifts atoms by up to 0.02 Å, which is averaged out in the structure that is given.", "It is a half-metal, with its gap in the minority spin. r²SCAN puts the filled 5f levels of americium too high and the empty ones too low, which can close a gap, and then makes its magnetic order and spin polarisation unreliable."]}}